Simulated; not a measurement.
{"material": "amorphous Ta₈₇Nb₁₃ oxide", "family": "optical oxide films and glasses", "design": {"base": "Ta", "second": "Nb", "second_percent": 13, "third": null, "third_percent": 0, "fourth": null, "fourth_percent": 0}, "nominal_atomic_percent": {"Nb": 3.71, "O": 71.43, "Ta": 24.86}, "method": "One cell of this glass, which learned potentials quenched from the melt and DFT then relaxed. One cell's values scatter about the glass's. Springs kept the hot anions from pairing. So fast a quench leaves more disorder than a real glass has, and the composition may really crystallise or unmix. VASP then calculated the cells in r²SCAN+rVV10 at one k-point, without spin. A cell counts as relaxed if no force is over 0.15 eV/Å. A learned potential proposes how the ions follow a strain or a field, and directions in which it slides are pinned. That can leave one cell's modulus a fifth too high. The moduli are Voigt's averages, an upper bound. Neighbours are counted within 1.32 times the cation's usual distance to its three nearest anions, and their means are over the cations. The mean bond length averages each kind of bond's median. The formation energy is from the elements' crystals and molecules, whose runs had their own cutoff and k-meshes, with no correction. The electrons' responses are plain r²SCAN's. The spectrum is of independent electrons on a finer mesh, with the empty bands raised by HSE06's shift. Tauc's line is fitted where α is 30,000 to 200,000 per cm, and no gap is given where it ends well below the cells' lowest transitions. The index is at 633 nm, from ε∞ in a finite field, with that spectrum's dispersion.", "check_against_measurements": {"summary": "Against measurements on dense films and bulk glasses of oxides and oxynitrides, this method's mean error, and its root-mean-square error in a change, were: density 1% low and 5% (45 cases); Young's modulus 18% low and 21% (29 cases); index 1% high and 3% (34 cases); dielectric constant κ 3% low and 37% (76 cases); Tauc gap 13% low and 23% (31 cases, and 1 with no value). Over amorphous materials of all sorts, they were 1% high and 2% for 50 bond lengths, and 1% high and 13% for 53 coordination numbers. No formation energy or thermal conductivity was compared.", "properties": {"density": {"bar": "met", "least_change_taken_as_resolved": "12%"}, "Young's modulus": {"bar": "missed, with an error in a change of 21% (23% among films), against a bar of 11% and 64% for predicting no change", "least_change_taken_as_resolved": "26%"}, "refractive index": {"bar": "missed, with an error in a change of 4.1% among films, against a bar of 3.5% and 19% for predicting no change", "least_change_taken_as_resolved": "7%"}, "dielectric constant κ": {"bar": "missed, with an error in a change of 37% (45% among films), against a bar of 15% and 90% for predicting no change", "least_change_taken_as_resolved": "57%"}, "Tauc gap": {"bar": "missed, with an error in a change of 23%, against a bar of 9% and 39% for predicting no change", "least_change_taken_as_resolved": "26%"}, "mean bond length": {"bar": "missed, with an error in a change of 2.7% among films, against a bar of 2% and 22% for predicting no change", "least_change_taken_as_resolved": "4%"}, "mean coordination number": {"bar": "missed, with an error in a change of 13% (15% among films), against a bar of 10% and 69% for predicting no change", "least_change_taken_as_resolved": "17%"}}}, "atoms_in_the_cell": {"Nb": 4, "O": 70, "Ta": 24}, "density_g_per_cm3": 7.28, "youngs_modulus_gpa": 105.275, "mean_coordination": 5.643, "mean_bond_length_angstrom": 1.962, "formation_energy_ev_per_atom": -3.007, "static_dielectric_constant": 21.194, "refractive_index": 2.16, "tauc_gap_ev": 4.49, "bulk_modulus_gpa": 79.552, "shear_modulus_gpa": 41.141, "electronic_dielectric_constant": 4.459, "hse06_gap_between_levels_at_gamma_ev": 4.556, "failures": [], "structure_from_the_learned_potential": {"cubic_cell_side_angstrom": 11.027, "positions_angstrom": {"Nb": [[7.237, 5.234, 6.519], [2.974, 0.509, 3.774], [4.248, 1.795, 8.001], [7.612, 9.895, 10.845]], "O": [[4.745, 7.776, 11.019], [9.552, 8.736, 7.827], [4.61, 2.969, 6.675], [2.062, 5.238, 10.072], [10.12, 1.933, 1.351], [5.174, 5.452, 5.711], [5.042, 8.583, 6.726], [7.821, 0.988, 5.156], [2.945, 4.019, 4.651], [10.081, 9.144, 1.767], [7.894, 9.157, 3.814], [9.746, 0.053, 6.685], [9.6, 9.59, 10.216], [2.842, 0.555, 7.595], [5.729, 10.298, 0.287], [0.431, 4.991, 4.369], [9.875, 7.037, 3.387], [5.344, 4.407, 3.073], [0.518, 10.741, 8.831], [7.445, 9.62, 6.44], [1.972, 9.835, 4.42], [8.787, 3.731, 6.619], [2.835, 2.975, 8.783], [1.94, 1.593, 4.86], [1.681, 2.7, 0.326], [5.335, 1.956, 9.553], [4.847, 7.401, 3.074], [6.217, 5.642, 0.202], [1.808, 9.003, 7.084], [10.836, 7.33, 9.678], [3.706, 5.877, 1.314], [7.38, 3.682, 8.964], [5.001, 4.826, 9.277], [1.097, 0.59, 2.597], [7.708, 10.712, 9.013], [2.731, 5.57, 7.162], [1.479, 7.481, 3.641], [1.58, 4.647, 2.065], [4.329, 10.077, 3.973], [10.918, 4.828, 8.421], [4.454, 1.78, 4.247], [5.476, 0.379, 7.426], [9.653, 0.139, 3.68], [2.958, 0.17, 10.475], [3.107, 9.207, 1.703], [8.322, 3.162, 3.117], [10.39, 2.562, 4.778], [0.522, 10.676, 0.436], [3.961, 7.12, 8.667], [3.454, 1.007, 1.987], [1.98, 8.872, 10.217], [7.822, 8.301, 0.761], [6.598, 8.435, 9.271], [0.634, 7.215, 1.152], [1.092, 3.323, 6.854], [4.364, 3.459, 0.521], [4.186, 9.661, 9.032], [8.383, 0.02, 1.04], [0.264, 6.942, 6.501], [6.772, 3.64, 5.29], [9.944, 4.998, 1.858], [7.943, 6.31, 5.411], [3.201, 7.57, 5.321], [8.618, 5.816, 8.041], [6.149, 6.444, 7.672], [7.269, 3.191, 0.655], [9.603, 1.766, 8.74], [7.263, 6.509, 2.578], [9.533, 3.915, 10.497], [10.39, 9.12, 5.148]], "Ta": [[8.494, 2.692, 4.907], [2.723, 4.429, 0.588], [9.674, 10.8, 8.521], [1.81, 4.471, 8.312], [2.281, 10.051, 8.525], [10.102, 7.001, 7.988], [1.015, 8.35, 5.377], [0.348, 5.98, 2.731], [3.411, 8.517, 3.509], [8.486, 7.935, 2.583], [4.054, 9.498, 0.008], [4.254, 6.787, 6.739], [8.76, 10.278, 5.229], [6.112, 9.679, 7.768], [9.05, 3.455, 1.294], [5.533, 6.698, 9.572], [5.503, 5.914, 2.02], [9.244, 3.634, 8.66], [1.949, 0.97, 0.829], [1.102, 3.329, 5.058], [4.749, 3.556, 4.748], [0.232, 8.626, 0.01], [5.92, 3.557, 10.367], [10.211, 0.077, 1.954]]}}, "structure_relaxed_by_dft": {"cubic_cell_side_angstrom": 10.999, "positions_angstrom": {"Nb": [[7.213, 5.229, 6.492], [2.936, 0.511, 3.755], [4.25, 1.798, 7.975], [7.587, 9.844, 10.812]], "O": [[4.762, 7.794, 0.002], [9.521, 8.719, 7.824], [4.669, 3.005, 6.687], [2.019, 5.261, 10.032], [10.103, 1.908, 1.315], [5.18, 5.456, 5.691], [5.02, 8.572, 6.684], [7.783, 0.961, 5.125], [2.932, 4.008, 4.693], [10.059, 9.08, 1.744], [7.864, 9.095, 3.795], [9.725, 0.06, 6.654], [9.581, 9.578, 10.203], [2.847, 0.554, 7.554], [5.724, 10.287, 0.297], [0.42, 4.993, 4.385], [9.882, 7.027, 3.398], [5.288, 4.405, 3.06], [0.523, 10.7, 8.828], [7.432, 9.577, 6.428], [1.94, 9.804, 4.403], [8.756, 3.714, 6.605], [2.822, 2.967, 8.752], [1.936, 1.58, 4.878], [1.657, 2.735, 0.295], [5.3, 1.94, 9.549], [4.865, 7.397, 3.072], [6.219, 5.643, 0.18], [1.803, 8.969, 7.059], [10.81, 7.319, 9.655], [3.699, 5.911, 1.261], [7.337, 3.679, 8.938], [4.943, 4.829, 9.278], [1.117, 0.625, 2.594], [7.685, 10.693, 8.994], [2.729, 5.54, 7.14], [1.503, 7.448, 3.614], [1.637, 4.617, 2.108], [4.294, 10.06, 3.98], [10.854, 4.85, 8.402], [4.428, 1.785, 4.238], [5.481, 0.399, 7.388], [9.657, 0.122, 3.668], [2.94, 0.189, 10.423], [3.089, 9.192, 1.707], [8.315, 3.137, 3.102], [10.364, 2.534, 4.758], [0.555, 10.622, 0.475], [3.931, 7.121, 8.646], [3.467, 1.013, 1.959], [2.011, 8.842, 10.189], [7.805, 8.235, 0.736], [6.602, 8.43, 9.252], [0.663, 7.179, 1.15], [1.03, 3.298, 6.866], [4.346, 3.459, 0.538], [4.205, 9.661, 9.007], [8.345, 10.988, 1.073], [0.246, 6.908, 6.491], [6.766, 3.646, 5.236], [9.938, 4.99, 1.847], [7.962, 6.319, 5.419], [3.167, 7.541, 5.313], [8.555, 5.8, 8.059], [6.122, 6.439, 7.665], [7.24, 3.208, 0.666], [9.583, 1.763, 8.712], [7.269, 6.432, 2.563], [9.495, 3.905, 10.469], [10.348, 9.067, 5.15]], "Ta": [[8.472, 2.664, 4.895], [2.719, 4.442, 0.569], [9.648, 10.764, 8.488], [1.79, 4.459, 8.291], [2.285, 10.03, 8.496], [10.056, 6.963, 7.974], [1.017, 8.301, 5.362], [0.373, 5.955, 2.722], [3.401, 8.485, 3.504], [8.477, 7.881, 2.568], [4.036, 9.51, 0.018], [4.24, 6.776, 6.732], [8.743, 10.232, 5.198], [6.093, 9.664, 7.745], [9.03, 3.44, 1.293], [5.516, 6.699, 9.558], [5.488, 5.909, 2.01], [9.215, 3.63, 8.632], [1.951, 1.008, 0.826], [1.089, 3.325, 5.063], [4.743, 3.548, 4.746], [0.251, 8.601, 0.009], [5.899, 3.556, 10.34], [10.165, 0.051, 1.923]]}}, "run_times": ["melt and quench on the learned potential PET-MAD-S 1.6 (with VASP's single points, to correct its pressure), 6 runs (98 atoms): 5,402 to 9,616 s each on 4 vCPUs (AMD EPYC, Intel Xeon).", "r²SCAN+rVV10 relaxation in VASP, 6 runs (98 atoms): 438 to 1,756 s each on 16 vCPUs (AMD EPYC, Intel Xeon).", "r²SCAN response to a field in VASP, 4 runs (98 atoms): 1,403 to 4,024 s each on 16 vCPUs (AMD EPYC, Intel Xeon).", "r²SCAN+rVV10 force constants in VASP, 4 runs (98 atoms): 582 to 849 s each on 16 vCPUs (AMD EPYC).", "r²SCAN+rVV10 elastic constants in VASP, 6 runs (98 atoms): 915 to 1,708 s each on 16 vCPUs (AMD EPYC, Intel Xeon).", "HSE06 levels in VASP, 4 runs (98 atoms): 262 to 431 s each on 16 vCPUs (AMD EPYC, Intel Xeon).", "r²SCAN optical spectrum in VASP, 4 runs (98 atoms): 595 to 1,477 s each on 16 vCPUs (AMD EPYC, Intel Xeon)."]}